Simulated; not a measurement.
{"formula": "Ca2Pd3Sn2", "space_group": "C2/m", "property": "relaxed structure and formation energy", "method": {"name": "r²SCAN", "program": "dft", "known_error": "On alloys and other crystals with few anions or none in our tests, it missed measured formation enthalpies by 0.05 eV per atom and volumes by 1.5% on average. Its competing phases and elements may have used any of our builds. Put on one zero, their energies agreed within 0.13 meV per atom in nine of ten, but about one magnetic run in fifty ended in another state."}, "notes": ["A learned potential took the relaxation's first steps, and DFT finished it. No distortion of lower symmetry was looked for, except any that an order of spins or orbitals brings, so the crystal may be unstable against one.", "The values with spin–orbit coupling rest on a further run, with no atom moved. All the others leave it out.", "The hull is built from a list of measured and predicted phases of these elements, in the same method. Most of those were relaxed by a learned potential and then loosely by DFT, which in a few left the potential's cell as it was.", "In our tests the cohesive energies of 22 transition metals missed by 0.4 eV per atom on average, and a compound carries its elements' errors in proportion.", "The states at the Fermi level are averaged over about 0.1 eV.", "A label such as Pd1 counts that element's sites, in the structure's order.", "The formation energy is relative to fcc Ca, fcc Pd (ferromagnetic in r²SCAN, unlike the real metal; the moments lower that metal by about 10 meV per Pd atom) and grey Sn.", "Our list of phases has no other structure of this formula, so none was compared.", "r²SCAN puts grey tin, the reference for Sn, about 0.1 eV per atom too far below white tin, the metal (against the real difference in Mehl et al., arXiv:2010.07168). So a metal's formation energy can be about 0.1 eV too high for each Sn atom, as our fit to measured intermetallics also finds, with a wide scatter. That changes its energy above the hull only where elemental Sn is a competing phase."], "values": {"formation_energy_eV_per_atom": -0.722, "energy_above_hull_meV_per_atom": 77, "cohesive_energy_eV_per_atom": 4.01, "band_gap_eV": 0.0, "states_at_fermi_level_per_eV_per_atom": 0.36, "unenhanced_sommerfeld_coefficient_mJ_per_K2_per_mol_of_atoms": 0.86, "density_g_per_cm3": 6.9, "volume_Å3_per_atom": 21.89, "magnetic_order": "none", "formation_energy_with_spin_orbit_eV_per_atom": -0.718, "band_gap_with_spin_orbit_eV": 0.0, "states_at_fermi_level_with_spin_orbit_per_eV_per_atom": 0.37, "dimensions_of_bonding": 3, "is_polar": false, "nearest_neighbours_Å": {"Pd–Sn": 2.67, "Ca–Pd": 3.07}, "neighbours": {"Ca": "6 Pd (2 at 3.07, 2 at 3.14 and 2 at 3.26 Å) and 4 Sn (1 at 3.20, 2 at 3.27 and 1 at 3.29 Å)", "Pd1": "4 Sn at 2.79 Å, 2 Pd at 2.91 Å and 4 Ca at 3.26 Å", "Pd2": "3 Sn (2 at 2.67 and 1 at 2.73 Å), 2 Pd at 2.91 and 3.03 Å and 4 Ca (2 at 3.07 and 2 at 3.14 Å)", "Sn": "5 Pd (2 at 2.67, 1 at 2.73 and 2 at 2.79 Å) and 4 Ca (1 at 3.20, 2 at 3.27 and 1 at 3.29 Å)"}, "shortest_distances_of_other_pairs_Å": {"Ca–Ca": 3.68, "Sn–Sn": 3.92}, "lowest_mixture_of_other_formulas": [{"formula": "CaPd2Sn", "space_group": "Pna2_1", "share_of_atoms": 0.571, "formation_energy_eV_per_atom": -0.767, "structure_is_by_analogy": true}, {"formula": "CaPdSn", "space_group": "Pnma", "share_of_atoms": 0.429, "formation_energy_eV_per_atom": -0.843, "structure_is_from": "the Materials Project"}], "energy_above_that_mixture_meV_per_atom": 77}, "structure": {"cell": {"a": 11.596, "b": 3.98, "c": 7.284, "beta": 114.26}, "sites": [["Ca", "4i", 0.3834, 0, 0.2362], ["Pd", "2a", 0, 0, 0], ["Pd", "4i", 0.11, 0, 0.4387], ["Sn", "4i", 0.3396, 0, 0.7608]], "relaxed_in": "r²SCAN", "before_relaxation": {"source": "a calculated one from the Alexandria database", "space_group": "C2/m", "cell": {"a": 11.844, "b": 3.927, "c": 7.392, "beta": 114.77}, "sites": [["Ca", "4i", 0.3868, 0, 0.2338], ["Pd", "2a", 0, 0, 0], ["Pd", "4i", 0.108, 0, 0.4406], ["Sn", "4i", 0.3363, 0, 0.7592]]}}, "notes_on_the_results": {"notes": ["No lower state came from starting with parallel spins."]}, "run_times": {"relaxation_and_ground_state": ["The learned potential PET-MAD, first guess at the structure, which DFT may not use (7 atoms): 10 s on 4 vCPUs (Intel Xeon).", "r²SCAN single point, 4 runs (7 atoms): from 9 s (225 k-points, light settings) to 15 s (225 k-points, spin-polarised, light settings) on 4 vCPUs (AMD EPYC), summing to 47 s.", "r²SCAN single point (7 atoms, 648 k-points): 11 s on 16 vCPUs (AMD EPYC).", "r²SCAN relaxation (7 atoms, 240 k-points, 5 steps): 9 s on 16 vCPUs (AMD EPYC).", "r²SCAN single point with band energies (7 atoms, 300 k-points, bands at 424 k-points): 9 s on 16 vCPUs (AMD EPYC).", "r²SCAN single point with density of states (7 atoms, 135 k-points, 1,080-point k-mesh for the density of states): 9 s on 16 vCPUs (AMD EPYC).", "r²SCAN+SOC single point with density of states (7 atoms, 135 k-points, 1,080-point k-mesh for the density of states): 29 s on 16 vCPUs (AMD EPYC).", "Together these used 22 vCPU-minutes."]}}